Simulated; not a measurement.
{"formula": "HoB6", "space_group": "Pm-3m", "property": "surface energy and work function", "of": {"face": "(1 1 1)", "termination": "3 B, with Ho at 0.47 Å beneath it as cut"}, "method": {"name": "r²SCAN on a slab", "program": "our DFT code", "known_error": "In our r²SCAN tests, work functions were 0.2 eV too low on average and up to 0.7 (37 faces of 16 crystals), and five elements' mean surface energies within 21% of measurement; compounds' are untested."}, "notes": ["The surface stress is rough: in our test on one face of a metal, it went from 0.8 to 1.9 N/m with the mesh and the thickness.", "The cut breaks 41.7 Ho–B (2.99 Å) and 20.8 B–B (1.74 Å) bonds per nm², for the two new faces together.", "The slab is bare and stoichiometric. A learned potential (PET-OMat) chose its cut and starting positions, from which r²SCAN relaxed it. A reconstruction may have been missed, and no other thickness was tried.", "The remaining notes are on the crystal's structure and ground state.", "Ho is calculated as trivalent, with its 4f electrons held in the core, so their moment and levels are left out. Its PAW file is pslibrary's, regenerated with an added f projector that was set by agreement with VASP."], "structure": {"cell": {"a": 4.077}, "sites": [["Ho", "1a", 0, 0, 0], ["B", "6f", 0.1986, 0.5, 0.5]], "relaxed_in": "r²SCAN", "starting_structure": "a calculated one from the Materials Project", "slab": {"atoms": 35, "thickness_A": 11.8, "surface_cell": {"a": 5.77, "b": 5.77, "gamma": 60.0}}}, "values": {"surface_energy_J_per_m2": 1.4, "work_function_eV": 4.23, "tensile_surface_stress_averaged_over_directions_N_per_m": 0.8, "outer_atoms_move_out_from_slab_middle_A": {"B": -0.11}}, "measured": ["Measured on HoB6 (Pm-3m): work function 3.42 eV (thermionic emission).", "Measured on HoB6 (Pm-3m): work function 3.42 eV (Richardson constant 13.9 A/cm2K2).", "Measured on HoB6 (Pm-3m): work function 3.42 eV (thermionic)."], "ground_state": {"method": "r²SCAN", "program": "our DFT code", "energy_above_hull_meV_per_atom": 40, "magnetic_order_without_4f_moments": "none"}, "run_times": {"this_property": ["The learned potential PET-OMat, first guess at the structure, which DFT may not use (7 atoms): 9 s on 4 vCPUs (AMD EPYC).", "The learned potential PET-OMat, screening and relaxations of candidate slabs, 3 runs (at most 112 atoms): from 68 s (1 face) to 6.5 min (7 faces) on 16 vCPUs, summing to 9.3 min.", "Our DFT code, r²SCAN relaxation in a fixed cell, 3 runs (cell with vacuum): from 24 s (35 atoms, 49 k-points, 5 steps) to 44 s (56 atoms, 45 k-points, 7 steps) on 16 vCPUs (Intel Xeon), summing to 1.8 min.", "Our DFT code, r²SCAN single point, 5 runs: from 18 s (14 atoms, 1,568 k-points) to 47 s (56 atoms, 98 k-points, cell with vacuum) on 16 vCPUs (Intel Xeon), summing to 2.4 min.", "Our DFT code, r²SCAN single point (7 atoms, 2,800 k-points): 43 s on 4 vCPUs (Intel Xeon).", "Together these used 3.6 vCPU-hours.", "These runs were for 3 cuts of its faces together."]}}